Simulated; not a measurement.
{"formula": "Ga2TiO5", "space_group": "P2_1", "property": "spontaneous polarisation and its reversal", "method": {"name": "r²SCAN, by the Berry phase along a path from a relaxed non-polar structure, at 0 K", "program": "The DFT code, with our own scripts for that structure, the path, the branch and the barrier", "known_error": "In our tests on 22 ferroelectric phases, the polarisation at 0 K was typically 28% from the one measured at finite temperature and usually too high, by half or more in all five with barriers under 5 meV per atom. At worst it was 6.6 times the measured one in SrBi₂Ta₂O₉ and 3.5 times in Sn₂P₂S₆, or 1.9 and 2.3 times other published values, which we took up only after seeing those misses. No measurement tests the barrier or the field."}, "notes": ["The polarisation is the change from the reference, a non-polar structure halfway to the reversed crystal, on the one branch that the Berry phase follows over 8 points of a path from there to the crystal, which are interpolated and not relaxed. It is the charge that this route carries, and one that moves other atoms, or turns whole molecules, can give another size or the opposite sign.", "The reference was relaxed with its symmetry held, and is given with its own axes, origin and order of sites.", "The reference is the top of the path. Another route could be easier.", "The ideal field comes from the path's steepest slope of the energy against the polarisation, with the whole crystal turning over at once. Real crystals switch at far lower fields, by moving the walls between domains, if they don't break down first.", "Of six far references that were found, DFT was given only the two that a learned potential, PET-OMat, chose after relaxing each itself. No value here is the potential's.", "References were sought only in the crystal's primitive cell. An antipolar order that needs a larger cell wasn't tried, and could lie far lower, even below the crystal.", "The remaining notes are on the crystal's structure and ground state.", "In a wide-gap oxide of Ti, V, Nb, Ta, Mo or W, the gap in r²SCAN is typically 0 to 15% below the measured edge of absorption, by our tests."], "caution": "Some of these results are doubtful; see the notes after them.", "structure": {"cell": {"a": 5.217, "b": 9.892, "c": 7.319, "beta": 110.52}, "sites": [["Ga", "2a", 0.1212, 0, 0.4047], ["Ga", "2a", 0.223, 0.3113, 0.9298], ["Ga", "2a", 0.223, 0.6852, 0.9313], ["Ga", "2a", 0.2285, 0.6831, 0.4321], ["Ti", "2a", 0.1407, 0.9992, 0.9091], ["Ti", "2a", 0.2408, 0.3109, 0.4349], ["O", "2a", 0.0151, 0.4988, 0.3729], ["O", "2a", 0.0124, 0.5014, 0.8841], ["O", "2a", 0.1115, 0.683, 0.1555], ["O", "2a", 0.1316, 0.3336, 0.6558], ["O", "2a", 0.1237, 0.3224, 0.1577], ["O", "2a", 0.1131, 0.6744, 0.6511], ["O", "2a", 0.3988, 0.1346, 0.4788], ["O", "2a", 0.4067, 0.1308, 0.9737], ["O", "2a", 0.4027, 0.8662, 0.972], ["O", "2a", 0.4024, 0.865, 0.4802]], "relaxed_in": "r²SCAN", "starting_structure": "a calculated one from the Materials Project"}, "values": {"spontaneous_polarisation_μC_per_cm2": 22.0, "switching_barrier_upper_bound_meV_per_atom": 21.0, "polar_well_depth_upper_bound_meV_per_atom": 21.0, "ideal_switching_field_upper_bound_MV_per_cm": 30.5, "its_components_along_the_axes_μC_per_cm2": {"b": 22.0}, "quanta_between_branches_μC_per_cm2": {"b": 44.8}, "shifts_along_the_polarisation_Å": {"Ga1": 0.03, "Ga2": 0.06, "Ga3": 0.34, "Ga4": 0.31, "Ti1": 0.06, "Ti2": 0.02, "O1": 0.07, "O2": 0.12, "O3": 0.25, "O4": 0.2, "O5": 0.12, "O6": 0.3, "O7": -0.16, "O8": -0.2, "O9": -0.35, "O10": -0.35}, "reference_band_gap_eV": 3.98, "reference_energy_above_the_crystal_meV_per_atom": 21.0, "reference_structure": {"space_group": "P2_1/c", "cell": {"a": 5.158, "b": 10.154, "c": 7.384, "beta": 110.99}, "sites": [["Ga", "4e", 0.1699, 0.0958, 0.1669], ["Ga", "4e", 0.209, 0.7496, 0.6773], ["Ti", "4e", 0.197, 0.0923, 0.6735], ["O", "4e", 0.0438, 0.0878, 0.8821], ["O", "4e", 0.0467, 0.0909, 0.3905], ["O", "4e", 0.121, 0.7431, 0.4052], ["O", "4e", 0.4075, 0.25, 0.2273], ["O", "4e", 0.4993, 0.0006, 0.7483]]}}, "ground_state": {"method": "r²SCAN", "program": "dft", "energy_above_hull_meV_per_atom": 40, "magnetic_order": "none"}, "notes_on_the_results": {"notes": ["The shifts of the crystal's sites run from the reference to the crystal, and are measured from the mean of the O atoms. The largest shift in any direction is 0.60 Å, of O.", "The path has a gap at every point that was calculated.", "The search went on to far references, which take a large shear, or a shift of over 1.2 Å for some atom or 0.56 Å as a root mean square. Their paths' values are printed only for comparison, since a real crystal may well not switch by so long a route.", "A far one, in space group C222_1, lies 310 meV per atom above the crystal. Its unrelaxed path's barrier is 399 meV per atom, and it carries 0.4 μC/cm².", "A far one, in space group P-1, lies 105 meV per atom above the crystal. Its unrelaxed path's barrier is 915 meV per atom, and it carries 22.0 μC/cm²."]}, "run_times": {"this_property": ["r²SCAN relaxation, 5 runs (32 atoms): from 10 s (24 k-points, 2 steps) to 49 s (45 k-points, 14 steps) on 16 vCPUs (AMD EPYC), summing to 2.0 min.", "r²SCAN single point, 3 runs (32 atoms): from 17 s (120 k-points) to 22 s (105 k-points) on 16 vCPUs (AMD EPYC), summing to 59 s.", "r²SCAN single point with band energies, 6 runs (32 atoms): from 9 s (36 k-points, bands at 15 k-points) to 27 s (30 k-points, bands at 107 k-points) on 16 vCPUs (AMD EPYC), summing to 1.7 min.", "r²SCAN single point with band energies (32 atoms, 24 k-points, bands at 4 k-points): 25 s on 4 vCPUs (AMD EPYC).", "r²SCAN single point with Berry-phase polarisation, 29 runs (32 atoms): from 12 s to 29 s (both of those: 60 k-points) on 16 vCPUs (AMD EPYC), summing to 9.4 min.", "The learned potential PET-OMat, screening of polarisation-switching paths (32 atoms, 6 paths): 3.3 min on 4 vCPUs (AMD EPYC).", "Together these used 4.0 vCPU-hours."]}}